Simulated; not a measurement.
{"material": "amorphous Si₄₉Ga₂₁Te₃₀", "family": "selector and phase-change alloys", "design": {"base": "Si", "second": "Te", "second_percent": 30, "third": "Ga", "third_percent": 21, "fourth": null, "fourth_percent": 0}, "nominal_atomic_percent": {"Ga": 21.0, "Si": 49.0, "Te": 30.0}, "method": "One cell of this glass, which learned potentials quenched from the melt and DFT then relaxed. One cell's values scatter about the glass's. The melts were cooled under a load, which was chosen to bring six trial glasses near their measured densities. So fast a quench leaves more disorder than a real glass has, and the composition may really crystallise or unmix. The cells were relaxed in r²SCAN+rVV10 at one k-point, without spin, first by VASP and then more tightly by our DFT code, which moved this cell's atoms by up to 0.27 Å. The density, the neighbours, the spectrum and HSE06's levels are our DFT code's, of the cells as it left them. The moduli, the formation energy and any dielectric constant are VASP's, of the cells as VASP had left them. A cell counts as relaxed if no force is over 0.15 eV/Å. A learned potential proposes how the ions follow a strain or a field, and directions in which it slides are pinned. That can leave one cell's modulus a fifth too high. The moduli are Voigt's averages, an upper bound. Neighbours are counted within 0.4 Å of the sum of their covalent radii but not across four-membered rings, and their means are over the atoms. The mean bond length averages each kind of bond's median. The formation energy is from the elements' crystals and molecules, whose runs had their own cutoff and k-meshes, with no correction. The electrons' responses are plain r²SCAN's. The spectrum is our DFT code's, of independent electrons on a 2×2×2 mesh, with the empty bands raised by HSE06's shift. Tauc's line is fitted where α is 100,000 to 400,000 per cm. The index is at 1550 nm, from that spectrum alone. The index leaves out the defects' absorption, below the Tauc gap or under 0.25 eV in r²SCAN. From that cut up to the foot of the range of Tauc's fit, or to 0.2 eV above the cut if that is higher, ε₂ is capped by a curve of Tauc's form, (1 − cut/E)², which is scaled to meet the spectrum there, so that ε₂ falls to zero with no step. That shape is a choice. The cut, and the share of ε₂ that the cap keeps, are the whole glass's. A nearly gapless cell's index can be a fifth from the others'. The gap between a cell's HSE06 levels is left out where its gap at Γ in r²SCAN+rVV10 is under 0.25 eV, as such a cell may have a lower state with spin.", "check_against_measurements": {"summary": "Against measurements on chalcogenide films and glasses, this method's mean error, and its root-mean-square error in a change, were: density 3% low and 4% (32 cases, and 1 with no value); Young's modulus 14% low and 20% (32 cases); index 7% high and 11% (18 cases); dielectric constant κ 4% high and 24% (8 cases, and 2 with no value); Tauc gap 22% low and 29% (27 cases). Over amorphous materials of all sorts, they were 1% high and 2% for 50 bond lengths, and 1% high and 13% for 53 coordination numbers. Between like materials the Tauc gap did no better than predicting no change. There were too few cases to judge dielectric constant κ. No formation energy or thermal conductivity was compared. The check didn't have the cap on the spectrum, or our DFT code's relaxation, spectra and levels, so the errors with those are untested.", "properties": {"density": {"bar": "met", "least_change_taken_as_resolved": "10%"}, "Young's modulus": {"bar": "missed, with an error in a change of 20%, against a bar of 13% and 44% for predicting no change", "least_change_taken_as_resolved": "22%"}, "refractive index": {"bar": "missed, with an error in a change of 11%, against a bar of 3.5% and 22% for predicting no change", "least_change_taken_as_resolved": "13%"}, "mean bond length": {"bar": "missed, with an error in a change of 2.7% among films, against a bar of 2% and 22% for predicting no change", "least_change_taken_as_resolved": "4%"}, "mean coordination number": {"bar": "missed, with an error in a change of 13% (15% among films), against a bar of 10% and 69% for predicting no change", "least_change_taken_as_resolved": "17%"}}, "failed": {"Tauc gap, between like materials": "an error in a change of 29%, against a bar of 9% and 24% for predicting no change"}}, "atoms_in_the_cell": {"Ga": 20, "Si": 47, "Te": 29}, "density_g_per_cm3": 4.26, "youngs_modulus_gpa": null, "mean_coordination": 3.5, "mean_bond_length_angstrom": 2.485, "formation_energy_ev_per_atom": 0.069, "refractive_index": 3.754, "tauc_gap_ev": 0.7, "bulk_modulus_gpa": null, "shear_modulus_gpa": null, "hse06_gap_between_levels_at_gamma_ev": null, "failures": ["It gave no response to a field. As VASP had left it, its gap in r²SCAN is under 0.25 eV, which is too narrow for a finite field."], "structure_from_the_learned_potential": {"cubic_cell_side_angstrom": 13.532, "positions_angstrom": {"Ga": [[9.192, 10.854, 2.325], [1.739, 11.797, 7.183], [6.389, 12.841, 10.022], [2.821, 11.325, 11.515], [0.655, 1.298, 12.026], [13.466, 4.45, 9.763], [6.515, 7.503, 4.53], [4.851, 9.244, 9.85], [9.992, 1.331, 1.196], [0.954, 2.052, 5.671], [3.8, 8.543, 7.08], [12.879, 10.862, 10.014], [10.861, 4.635, 6.316], [11.486, 4.153, 13.089], [4.793, 3.436, 5.852], [12.728, 9.511, 0.849], [7.155, 8.558, 13.504], [7.074, 12.873, 5.634], [0.959, 13.312, 1.765], [3.88, 3.836, 11.144]], "Si": [[5.551, 3.072, 9.561], [8.551, 1.21, 5.168], [12.942, 9.494, 11.926], [13.503, 3.025, 0.03], [5.951, 4.428, 0.529], [4.304, 6.25, 11.393], [7.594, 3.028, 10.707], [8.945, 4.88, 2.657], [7.11, 6.176, 8.048], [9.565, 5.931, 8.012], [2.392, 7.588, 11.015], [10.992, 6.466, 12.712], [11.11, 7.71, 1.158], [12.196, 7.486, 11.035], [8.943, 8.531, 1.633], [6.33, 4.004, 7.559], [11.45, 2.105, 3.027], [0.809, 13.148, 5.422], [12.03, 12.412, 5.077], [12.034, 9.643, 7.992], [7.592, 9.676, 7.619], [9.413, 3.637, 0.663], [1.657, 11.063, 9.431], [8.568, 7.093, 3.37], [8.956, 9.904, 5.721], [1.729, 9.341, 12.469], [10.752, 11.124, 6.634], [7.545, 11.002, 4.106], [8.944, 6.056, 11.762], [11.324, 7.464, 8.759], [2.528, 8.908, 9.113], [6.16, 7.927, 6.862], [5.209, 11.156, 11.264], [11.37, 11.625, 2.974], [6.009, 7.082, 9.963], [10.928, 0.963, 4.98], [7.686, 7.892, 11.274], [0.097, 2.028, 2.133], [0.584, 6.152, 11.263], [11.077, 13.038, 13.361], [7.785, 4.268, 12.689], [7.082, 1.876, 3.436], [7.234, 11.997, 7.885], [9.278, 4.609, 9.937], [6.746, 4.086, 2.71], [12.648, 11.957, 1.159], [10.867, 4.285, 3.845]], "Te": [[1.365, 5.152, 13.465], [5.007, 1.044, 4.644], [1.728, 2.512, 9.973], [4.91, 5.354, 3.96], [4.629, 0.851, 8.885], [4.981, 6.799, 0.328], [1.721, 8.918, 1.409], [2.258, 12.129, 3.64], [4.28, 11.157, 6.842], [5.591, 10.645, 0.16], [12.067, 2.194, 6.942], [2.085, 7.702, 5.274], [9.321, 11.276, 13.161], [5.47, 9.686, 3.499], [9.006, 9.48, 9.804], [4.367, 2.63, 13.449], [12.162, 13.356, 11.008], [8.475, 2.658, 7.247], [13.085, 5.889, 7.557], [9.709, 12.749, 8.23], [12.382, 6.072, 2.77], [2.517, 13.402, 13.152], [10.377, 7.928, 4.963], [7.584, 0.285, 1.588], [8.247, 0.683, 11.248], [0.277, 9.649, 5.979], [2.523, 3.711, 6.993], [1.437, 3.515, 3.599], [11.262, 3.187, 10.531]]}}, "structure_relaxed_by_dft": {"cubic_cell_side_angstrom": 13.573, "positions_angstrom": {"Ga": [[9.17, 10.867, 2.351], [1.664, 11.556, 6.979], [6.333, 12.877, 10.053], [2.871, 11.345, 11.521], [0.8, 1.335, 12.113], [13.397, 4.464, 9.831], [6.458, 7.642, 4.56], [5.017, 9.156, 9.934], [10.552, 1.479, 1.04], [0.933, 1.942, 5.679], [3.751, 8.292, 7.06], [13.129, 10.663, 9.821], [10.828, 4.595, 6.397], [11.381, 3.814, 13.119], [4.812, 3.362, 5.858], [12.794, 9.49, 0.722], [7.302, 8.589, 13.519], [7.099, 13.006, 5.639], [0.908, 13.366, 1.669], [4.018, 3.939, 11.235]], "Si": [[5.53, 3.076, 9.569], [8.635, 1.239, 5.242], [13.01, 9.408, 11.854], [0.005, 3.087, 0.077], [5.886, 4.582, 0.67], [4.404, 6.334, 11.505], [7.534, 3.071, 10.787], [8.915, 4.97, 2.729], [7.127, 6.148, 8.055], [9.537, 5.867, 8.097], [2.456, 7.589, 10.993], [11.035, 6.254, 12.887], [11.23, 7.659, 1.194], [12.154, 7.354, 11.108], [9.082, 8.587, 1.598], [6.355, 3.961, 7.563], [11.579, 2.221, 3.084], [0.722, 13.079, 5.381], [11.994, 12.397, 5.103], [11.987, 9.543, 7.949], [7.523, 9.76, 7.709], [9.128, 3.71, 0.656], [1.855, 11.125, 9.339], [8.483, 7.222, 3.317], [8.861, 9.971, 5.767], [1.774, 9.338, 12.394], [10.717, 11.111, 6.662], [7.532, 11.164, 4.118], [8.994, 6.084, 11.836], [11.341, 7.372, 8.796], [2.724, 8.936, 9.108], [6.169, 7.932, 6.915], [5.283, 11.09, 11.32], [11.318, 11.658, 3.011], [6.129, 7.025, 10.045], [10.968, 0.961, 4.953], [7.803, 7.947, 11.279], [0.151, 2.06, 2.168], [0.612, 6.175, 11.312], [11.239, 13.093, 13.296], [7.579, 4.438, 12.684], [7.197, 2.076, 3.575], [7.253, 12.118, 7.886], [9.273, 4.583, 10.04], [6.693, 4.228, 2.874], [12.617, 11.933, 1.195], [10.856, 4.364, 3.906]], "Te": [[1.115, 5.388, 0.102], [5.066, 1.03, 4.5], [1.772, 2.678, 10.097], [4.837, 5.448, 4.098], [4.48, 0.834, 9.06], [5.043, 7.013, 0.41], [1.766, 8.955, 1.319], [2.096, 12.057, 3.519], [4.226, 10.907, 6.338], [6.063, 10.941, 0.137], [12.068, 2.154, 6.939], [2.099, 7.519, 5.176], [9.355, 11.426, 13.221], [5.261, 9.955, 3.733], [9.057, 9.61, 9.838], [4.198, 2.861, 0.072], [12.459, 13.328, 11.066], [8.444, 2.489, 7.447], [13.112, 5.865, 7.591], [9.759, 12.737, 8.328], [12.413, 6.242, 3.029], [2.633, 13.407, 13.207], [10.194, 7.894, 5.098], [7.851, 1.311, 1.19], [8.218, 0.707, 11.28], [0.194, 9.439, 5.891], [2.544, 3.517, 7.073], [1.565, 3.465, 3.647], [11.247, 3.052, 10.517]]}}, "structure_as_vasp_had_left_it": {"cubic_cell_side_angstrom": 13.573, "positions_angstrom": {"Ga": [[9.167, 10.886, 2.287], [1.659, 11.546, 6.957], [6.35, 12.841, 10.091], [2.849, 11.343, 11.504], [0.789, 1.335, 12.102], [13.391, 4.492, 9.818], [6.459, 7.629, 4.55], [5.026, 9.148, 9.943], [10.588, 1.459, 1.006], [0.867, 1.925, 5.682], [3.771, 8.284, 7.062], [13.091, 10.686, 9.829], [10.851, 4.591, 6.395], [11.384, 3.829, 13.143], [4.828, 3.323, 5.855], [12.783, 9.54, 0.749], [7.285, 8.629, 13.521], [7.115, 12.983, 5.643], [0.965, 13.41, 1.671], [4.025, 3.946, 11.263]], "Si": [[5.534, 3.064, 9.595], [8.643, 1.234, 5.243], [12.966, 9.431, 11.866], [0.029, 3.112, 0.082], [5.89, 4.579, 0.686], [4.417, 6.345, 11.524], [7.537, 3.072, 10.805], [8.921, 4.963, 2.733], [7.129, 6.123, 8.054], [9.534, 5.85, 8.095], [2.478, 7.602, 11.002], [11.037, 6.27, 12.881], [11.232, 7.675, 1.185], [12.144, 7.371, 11.101], [9.082, 8.588, 1.583], [6.353, 3.935, 7.581], [11.6, 2.215, 3.07], [0.718, 13.063, 5.341], [11.991, 12.391, 5.067], [11.989, 9.54, 7.933], [7.547, 9.737, 7.687], [9.119, 3.706, 0.667], [1.825, 11.097, 9.316], [8.485, 7.216, 3.292], [8.875, 9.962, 5.74], [1.734, 9.334, 12.401], [10.728, 11.102, 6.631], [7.545, 11.148, 4.097], [8.986, 6.096, 11.847], [11.327, 7.378, 8.787], [2.714, 8.928, 9.102], [6.188, 7.912, 6.914], [5.256, 11.065, 11.378], [11.322, 11.678, 2.963], [6.134, 7.005, 10.044], [10.975, 0.961, 4.941], [7.791, 7.956, 11.281], [0.194, 2.108, 2.191], [0.611, 6.212, 11.3], [11.249, 13.052, 13.258], [7.578, 4.446, 12.694], [7.21, 2.063, 3.576], [7.257, 12.087, 7.9], [9.263, 4.592, 10.051], [6.704, 4.217, 2.885], [12.66, 12.013, 1.19], [10.871, 4.356, 3.896]], "Te": [[1.129, 5.419, 0.087], [5.076, 1.007, 4.476], [1.77, 2.717, 10.1], [4.832, 5.418, 4.105], [4.472, 0.813, 9.144], [5.051, 7.01, 0.431], [1.776, 9.001, 1.328], [2.159, 12.082, 3.507], [4.235, 10.906, 6.372], [5.913, 10.883, 0.23], [12.038, 2.123, 6.972], [2.124, 7.521, 5.158], [9.344, 11.434, 13.159], [5.259, 9.956, 3.746], [9.085, 9.574, 9.816], [4.193, 2.859, 0.1], [12.448, 13.348, 11.016], [8.427, 2.44, 7.474], [13.116, 5.866, 7.568], [9.768, 12.714, 8.316], [12.416, 6.26, 3.032], [2.656, 13.428, 13.16], [10.19, 7.87, 5.089], [7.873, 1.309, 1.188], [8.239, 0.706, 11.295], [0.194, 9.42, 5.868], [2.546, 3.42, 7.073], [1.395, 3.642, 3.755], [11.251, 3.074, 10.528]]}}, "notes_on_the_results": {"why_null": "Values of hse06_gap_between_levels_at_gamma_ev that aren't known to be sound are left out. Values of youngs_modulus_gpa, bulk_modulus_gpa and shear_modulus_gpa that aren't known to be sound are left out."}, "run_times": ["melt and quench on a learned NEP in LAMMPS, and an anneal on PET-MAD-S 1.6, 6 runs (96 to 104 atoms): 1,463 to 1,993 s each on 4 vCPUs (AMD EPYC).", "r²SCAN+rVV10 relaxation in our DFT code, 6 runs (96 to 104 atoms): 33 to 83 s each on 8 vCPUs (AMD EPYC).", "r²SCAN optical spectrum and HSE06 levels in our DFT code, 6 runs (96 to 104 atoms): 63 to 330 s each on 16 vCPUs (AMD EPYC, Intel Xeon)."]}